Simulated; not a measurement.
{"subject": "SiGe with P on 3.7% of the Ge sites (8.7×10²⁰ cm⁻³)", "series": ["Dopants on 3.7% of the Ge sites of SiGe (8.7×10²⁰ cm⁻³)", "P on Ge in SiGe"], "host": {"name": "SiGe", "space_group": "F-43m", "conventional_vectors_ang": {"a": [5.547, 0.0, 0.0], "b": [0.0, 5.547, 0.0], "c": [0.0, 0.0, 5.547]}, "about": "Its lattice was relaxed beforehand in our DFT code, with r²SCAN. It's an ordered model of an alloy whose real crystals are usually disordered.", "conduction_edge_at": "0.83 of the way from Γ to X", "valence_edge_at": "Γ"}, "cell": {"about": "One neutral dopant in a periodic cell with the undoped lattice, so the dopants form an ordered array, all of them substitutional, with no pairs, clusters or compensating defects. It doesn't show whether so much can be dissolved, or how much of it would be active in a real sample. In particular, one neutral dopant can't form a negative DX centre by taking another's electron.", "formula": "Ge26Si27P", "nearest_dopants_apart_ang": 11.8, "vectors_ang": [[0.0, 8.32, 8.32], [8.32, 0.0, 8.32], [8.32, 8.32, 0.0]]}, "structure": {"method": "r²SCAN in VASP 6.6.1 (our patched build), on a k-mesh of 3×3×3, through Γ, with our own optimiser. PBEsol first relaxed 6 starts with no symmetry in a cell of 64 atoms: the dopant on its site, with its neighbours moved out or in, with a bond broken in either of two ways, and shaken. r²SCAN then relaxed the lowest few there, each with the symmetry that it nearly had, and the best once more with no symmetry and a bond stretched. The lowest, and up to three others that might be lower at this concentration, were then relaxed in this cell. A form with less symmetry is taken only if it's lower by about 0.03 eV. In r²SCAN, a dopant whose valence differs from the replaced atom's began with a moment, and unless one is given lost it, or was lower without it. A hybrid's own relaxation, which wasn't run, might trap a carrier that this leaves free.", "site": "Ge site, beside 4 Si", "point_group": "-43m", "keeps_the_site's_symmetry": true, "dopant's_move_ang": 0.0, "bonds_ang": ["Si 2.365", "Si 2.365", "Si 2.365", "Si 2.365"], "the_replaced_atom's_bonds_ang": ["Si 2.402", "Si 2.402", "Si 2.402", "Si 2.402"], "atoms_near_the_dopant_ang": ["P 0.000 0.000 0.000", "Si 1.365 -1.365 -1.365", "Si -1.365 1.365 -1.365", "Si -1.365 -1.365 1.365", "Si 1.365 1.365 1.365", "Ge 2.768 2.768 -0.015", "Ge -2.768 -2.768 -0.015", "Ge 2.768 -0.015 2.768", "Ge 0.015 -2.768 2.768", "Ge -2.768 -0.015 -2.768", "Ge 0.015 2.768 -2.768", "Ge -0.015 2.768 2.768", "Ge -2.768 0.015 2.768", "Ge -2.768 2.768 0.015", "Ge -0.015 -2.768 -2.768", "Ge 2.768 0.015 -2.768", "Ge 2.768 -2.768 0.015"]}, "lattice_strain": {"method": "r²SCAN in VASP 6.6.1 (our patched build): the doped cell's stress, less the undoped cell's and corrected for the plane waves' cutoff and the forces left on its atoms, over the host's stiffness. This is the strain that would free the cell, to first order, averaged over the dopant's orientations. It includes the free carriers' own effect. The bands below are at the undoped lattice, and the gap's further change is the undoped host's under this strain, in r²SCAN.", "known_error": "Against measured lattices, for 17 dopants in Si, Ge, diamond, GaAs, GaSb and two oxides, the median error in the strain over the dopants' density was 0.25 Å³, or 9%, with every sign right, which passed our check. In those oxides, Nb's in SrTiO₃ was 1% too large, and Sn's in In₂O₃ 37% too small. It has no layered host.", "mean_linear_strain_percent": -0.195, "linear_strain_over_the_dopants'_density_ang3": -2.25, "gap's_further_change_eV": -0.009}, "bands": {"method": "Each method is a self-consistent run in VASP 6.6.1 (our patched build) on the structure above, with a Gaussian smearing of 0.08 eV and no spin–orbit coupling. Our own script unfolds its orbitals by projecting them on the host's Bloch states. A doped cell's band edge is where most of the weight of the host's edge state has gone, so the dopant's own states may lie in the gap beyond it. Where the dopant splits degenerate states, an edge or valley is the mean of those that fold onto one k-point of the cell. Changes are from the same cell with no dopant, and an edge's own shift is against the mean potential at the cores of the host's atoms beyond the dopant's neighbours. A share on an atom is that of the weight within all the atoms' spheres. Carriers count as free where over half of their orbital (or 35%, if that gives a whole number of them) lies on the host's few states nearest the edge, or nearly all on its nearest dozen, and the edge itself holds some. Two filled orbitals that share one such state evenly count as one. The plane waves reach 330 eV, with the PAW files Ge_GW, P_GW and Si_GW. The undoped host's Fermi surface for that many carriers comes from fine k-meshes of its primitive cell, in the same method, at 0 K, and gives the rigid bands' values. The unfolded band's shift and slope at 4 pairs of k-points then give the values with the dopant, and those with the same carriers in a uniform background in its place. Those points lie away from the array's Bragg planes, on HSE06's surface for the nearest of 0.5, 1, 2 or 3 carriers in the cell. An ordered array also slows an orbital just by mixing in the host's states that it folds nearby, as a random alloy wouldn't. So the slope is divided by that which the same mixture of up to 14 of the nearest would have in the rigid bands. The Fermi level and the edges keep the array's repulsion between those states, except among nearly level ones, whose mean is taken. The optical mass is ne²/ε₀ωp², with ωp unscreened, so a measured plasma edge lies lower by about √ε∞. It has no enhancement by phonons. None of these functionals has the carriers' dynamical screening, which narrows a real doped crystal's gap, and only the hybrid has part of their exchange.", "known_error": "The masses missed our check against measured plasma energies: for 10 pairs of host and dopant, HSE06's median error was 32%, and the meta-GGAs' 19 to 34%. In HSE06, Mo in In₂O₃ got no mass, and counts as a miss. P in Ge was within 1%, Sn in In₂O₃ about 10% too light, C in GaAs 45% too heavy, and Nb in SrTiO₃ 65% too light. Two labs' masses for Al in ZnO themselves differ by a factor of 1.8. The rise of the absorption edge, or of the Fermi level over the valence edge, missed our check: for 10 donors in oxides and GaN, HSE06's was always above the measured one, by a median of 0.24 eV, or 82%, and the meta-GGAs' by 0.23 to 0.29 eV. It had the right order in 39 of the 41 pairs of one lab's samples that differ by over 0.05 eV. The gap's narrowing by carriers missed our check: for Si in β-Ga₂O₃ and Zn in GaAs, HSE06 gave only about 12% of that inferred from measurements, and the meta-GGAs about 5%. In our tests on F in ZnO and Al in Si, a cutoff of 620 eV with finer grids moved the meta-GGAs' change of gap, Fermi level and mass by at most 1%. For Al in 54 atoms of Si, a finer k-mesh moved HSE06's by 3%, 1% and under 1%. The array's shape matters. For 147 dopants in two shapes of cell, scaled to one concentration, r²SCAN's change of gap differed by a median of 0.012 eV (28% of it), and for one in ten by over 0.04 eV, or more than its own size. Between two shapes of cell, for 120 donors and acceptors in r²SCAN, the dopant's effect on the Fermi level differed by a median of 0.006 eV (2% of its depth), and for one in ten by over 0.04 eV (9%). Its effect on the mass differed by under 4% of the mass for nine in ten.", "HSE06, a screened hybrid": {"k_mesh": "2×2×2, through Γ", "spin": "It was run without spin.", "outcome": "Each dopant gives 1 free electron to the host's conduction band, or 8.7×10²⁰ cm⁻³.", "undoped_gap_eV": 1.1, "gap_change_eV": -0.035, "conduction_edge": {"shift_eV": -0.097, "weight_kept_percent": 97, "on_the_dopant_percent": 4.1}, "valence_edge": {"shift_eV": -0.062, "weight_kept_percent": 98, "on_the_dopant_percent": 1.1}, "next_valleys": [{"band": "conduction", "at": "L", "from_the_edge_when_undoped_eV": 0.43, "change_eV": -0.021}], "free_electrons": {"with_the_dopant": {"fermi_level_above_the_conduction_edge_eV": 0.259, "fermi_level_above_the_valence_edge_eV": 1.325, "optical_mass_in_electron_masses": 0.369, "unscreened_plasma_energy_eV": 1.8}, "undoped_in_a_uniform_background": {"gap_change_eV": -0.036, "fermi_level_above_the_conduction_edge_eV": 0.269, "optical_mass_in_electron_masses": 0.359, "unscreened_plasma_energy_eV": 1.83}, "undoped_with_rigid_bands": {"fermi_level_above_the_conduction_edge_eV": 0.269, "optical_mass_in_electron_masses": 0.365, "unscreened_plasma_energy_eV": 1.81, "states_at_the_fermi_level_per_eV_cm3": 5.2e+21}}, "band_at_the_fermi_surface": {"slope_over_the_undoped_band's": 0.99, "at_each_pair_of_k_points": [0.99, 0.99, 0.99, 0.99], "with_only_the_seven_nearest_put_down_to_the_array": 0.99, "with_the_array's_own_slowing": 0.97, "weight_kept_percent": 95, "on_the_dopant_percent": 5.3, "mostly_in_its_shell": "s", "on_the_replaced_atom_when_undoped_percent": 2.0}, "notes": ["The dopant's effect on the Fermi level's depth is uncertain, as another method's note shows."]}, "r²SCAN, a meta-GGA": {"k_mesh": "6×6×6, through Γ", "spin": "It was run without spin.", "outcome": "Each dopant gives 1 free electron to the host's conduction band, or 8.7×10²⁰ cm⁻³.", "undoped_gap_eV": 0.774, "gap_change_eV": -0.017, "conduction_edge": {"shift_eV": -0.081, "weight_kept_percent": 97, "on_the_dopant_percent": 4.1}, "valence_edge": {"shift_eV": -0.064, "weight_kept_percent": 98, "on_the_dopant_percent": 1.1}, "next_valleys": [{"band": "conduction", "at": "L", "from_the_edge_when_undoped_eV": 0.421, "change_eV": -0.032}], "free_electrons": {"with_the_dopant": {"fermi_level_above_the_conduction_edge_eV": 0.249, "fermi_level_above_the_valence_edge_eV": 1.006, "optical_mass_in_electron_masses": 0.385, "unscreened_plasma_energy_eV": 1.76}, "undoped_in_a_uniform_background": {"gap_change_eV": -0.01, "fermi_level_above_the_conduction_edge_eV": 0.26, "optical_mass_in_electron_masses": 0.374, "unscreened_plasma_energy_eV": 1.79}, "undoped_with_rigid_bands": {"fermi_level_above_the_conduction_edge_eV": 0.26, "optical_mass_in_electron_masses": 0.375, "unscreened_plasma_energy_eV": 1.79, "states_at_the_fermi_level_per_eV_cm3": 5.3e+21}, "rigid_bands'_change_with_spin_orbit_coupling": {"fermi_level's_depth_eV": 0.0, "optical_mass_percent": 0}}, "band_at_the_fermi_surface": {"slope_over_the_undoped_band's": 0.98, "at_each_pair_of_k_points": [0.96, 0.97, 0.98, 0.98], "with_only_the_seven_nearest_put_down_to_the_array": 0.97, "with_the_array's_own_slowing": 0.95, "weight_kept_percent": 94, "on_the_dopant_percent": 5.6, "mostly_in_its_shell": "s", "on_the_replaced_atom_when_undoped_percent": 2.0}, "notes": ["The dopant's effect on the Fermi level's depth is uncertain. Against the uniform background it's -0.01 eV by the sampled k-points, but -0.05 eV by the two cells' own k-meshes, of a depth of 0.25 eV."]}, "TASK, a meta-GGA made for band gaps": {"k_mesh": "6×6×6, through Γ", "spin": "It was run without spin.", "outcome": "Each dopant gives 1 free electron to the host's conduction band, or 8.7×10²⁰ cm⁻³.", "undoped_gap_eV": 1.105, "gap_change_eV": -0.037, "conduction_edge": {"shift_eV": -0.106, "weight_kept_percent": 96, "on_the_dopant_percent": 4.4}, "valence_edge": {"shift_eV": -0.069, "weight_kept_percent": 98, "on_the_dopant_percent": 1.1}, "next_valleys": [{"band": "conduction", "at": "L", "from_the_edge_when_undoped_eV": 0.541, "change_eV": -0.029}], "free_electrons": {"with_the_dopant": {"fermi_level_above_the_conduction_edge_eV": 0.252, "fermi_level_above_the_valence_edge_eV": 1.32, "optical_mass_in_electron_masses": 0.369, "unscreened_plasma_energy_eV": 1.8}, "undoped_in_a_uniform_background": {"gap_change_eV": -0.029, "fermi_level_above_the_conduction_edge_eV": 0.263, "optical_mass_in_electron_masses": 0.357, "unscreened_plasma_energy_eV": 1.83}, "undoped_with_rigid_bands": {"fermi_level_above_the_conduction_edge_eV": 0.265, "optical_mass_in_electron_masses": 0.36, "unscreened_plasma_energy_eV": 1.82, "states_at_the_fermi_level_per_eV_cm3": 5e+21}}, "band_at_the_fermi_surface": {"slope_over_the_undoped_band's": 0.97, "at_each_pair_of_k_points": [0.95, 0.97, 0.98, 0.98], "with_only_the_seven_nearest_put_down_to_the_array": 0.97, "with_the_array's_own_slowing": 0.95, "weight_kept_percent": 93, "on_the_dopant_percent": 6.1, "mostly_in_its_shell": "s", "on_the_replaced_atom_when_undoped_percent": 2.0}, "notes": ["The dopant's effect on the Fermi level's depth is uncertain. Against the uniform background it's -0.01 eV by the sampled k-points, but -0.04 eV by the two cells' own k-meshes, of a depth of 0.25 eV."]}, "LAK, a meta-GGA made for gaps and bonding": {"k_mesh": "6×6×6, through Γ", "spin": "It was run without spin.", "outcome": "Each dopant gives 1 free electron to the host's conduction band, or 8.7×10²⁰ cm⁻³.", "undoped_gap_eV": 1.111, "gap_change_eV": -0.018, "conduction_edge": {"shift_eV": -0.084, "weight_kept_percent": 96, "on_the_dopant_percent": 4.6}, "valence_edge": {"shift_eV": -0.066, "weight_kept_percent": 98, "on_the_dopant_percent": 1.0}, "next_valleys": [{"band": "conduction", "at": "L", "from_the_edge_when_undoped_eV": 0.451, "change_eV": -0.035}], "free_electrons": {"with_the_dopant": {"fermi_level_above_the_conduction_edge_eV": 0.239, "fermi_level_above_the_valence_edge_eV": 1.332, "optical_mass_in_electron_masses": 0.395, "unscreened_plasma_energy_eV": 1.74}, "undoped_in_a_uniform_background": {"gap_change_eV": -0.004, "fermi_level_above_the_conduction_edge_eV": 0.252, "optical_mass_in_electron_masses": 0.382, "unscreened_plasma_energy_eV": 1.77}, "undoped_with_rigid_bands": {"fermi_level_above_the_conduction_edge_eV": 0.252, "optical_mass_in_electron_masses": 0.382, "unscreened_plasma_energy_eV": 1.77, "states_at_the_fermi_level_per_eV_cm3": 5.5e+21}}, "band_at_the_fermi_surface": {"slope_over_the_undoped_band's": 0.97, "at_each_pair_of_k_points": [0.95, 0.97, 0.97, 0.97], "with_only_the_seven_nearest_put_down_to_the_array": 0.97, "with_the_array's_own_slowing": 0.94, "weight_kept_percent": 92, "on_the_dopant_percent": 6.4, "mostly_in_its_shell": "s", "on_the_replaced_atom_when_undoped_percent": 2.0}, "notes": ["The dopant's effect on the Fermi level's depth is uncertain. Against the uniform background it's -0.01 eV by the sampled k-points, but -0.05 eV by the two cells' own k-meshes, of a depth of 0.24 eV."]}, "agreement": "The methods agree on the number of free carriers. At the undoped lattice the gap narrows in HSE06, r²SCAN, TASK and LAK. Against the rigid bands', the optical mass changes by no more than 8% in HSE06, r²SCAN, TASK and LAK."}, "run_times": ["PBEsol relaxation of a doped cell in VASP, 6 runs (64 atoms): 213 to 397 s each on 8 vCPUs (AMD EPYC, Intel Xeon).", "r²SCAN relaxation of a doped cell in VASP (64 atoms): 662 s on 16 vCPUs (AMD EPYC).", "r²SCAN relaxation of a doped cell in VASP (64 atoms): 1,014 s on 32 vCPUs (AMD EPYC).", "r²SCAN relaxation of a doped cell in VASP (54 atoms): 738 s on 8 vCPUs (AMD EPYC).", "r²SCAN bands of the doped cell in VASP (54 atoms): 586 s on 16 vCPUs (AMD EPYC).", "r²SCAN stress of the doped cell in VASP (54 atoms): 573 s on 16 vCPUs (AMD EPYC).", "r²SCAN stress of the undoped cell in VASP (54 atoms): 821 s on 16 vCPUs (AMD EPYC).", "r²SCAN bands of the undoped cell in VASP (54 atoms): 1,345 s on 16 vCPUs (Intel Xeon).", "r²SCAN bands of the undoped cell with carriers in a uniform background in VASP (54 atoms): 605 s on 16 vCPUs (AMD EPYC).", "TASK bands of the doped cell in VASP (54 atoms): 537 s on 16 vCPUs (AMD EPYC).", "TASK bands of the undoped cell in VASP (54 atoms): 655 s on 16 vCPUs (Intel Xeon).", "TASK bands of the undoped cell with carriers in a uniform background in VASP (54 atoms): 529 s on 16 vCPUs (AMD EPYC).", "LAK bands of the doped cell in VASP (54 atoms): 555 s on 16 vCPUs (AMD EPYC).", "LAK bands of the undoped cell in VASP (54 atoms): 825 s on 16 vCPUs (AMD EPYC).", "LAK bands of the undoped cell with carriers in a uniform background in VASP (54 atoms): 669 s on 16 vCPUs (AMD EPYC).", "HSE06 bands of the doped cell in VASP (54 atoms): 1,665 s on 32 vCPUs (AMD EPYC).", "HSE06 bands of the undoped cell in VASP (54 atoms): 1,030 s on 32 vCPUs (Intel Xeon).", "HSE06 bands of the undoped cell with carriers in a uniform background in VASP (54 atoms): 1,453 s on 32 vCPUs (AMD EPYC)."]}